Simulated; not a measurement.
{"formula": "SrSbAsO6", "space_group": "P312", "property": "phonon spectrum", "method": {"name": "harmonic phonons by finite displacements in r²SCAN", "program": "The DFT code for the forces and phonopy 4.13 for the interpolation, with our own scripts for the force constants and sums", "known_error": "In our tests of r²SCAN on insulators without moments, the highest optical frequency at Γ, without any longitudinal shift, was typically 1.3% from the measured one (91 crystals) and the entropy at 298 K 1.2% (62), with nine in ten within about 6 and 4%, but one soft polar mode was 30% too low."}, "notes": ["The force constants are from frozen waves at 4 distinct wavevectors, on a superlattice that is at least 10 Å across.", "The LO–TO splitting is from Born charges and ε∞ found by perturbation theory with r²SCAN.", "The optical frequencies at Γ are without the shift of the longitudinal modes.", "The sums over the modes are given whether or not the crystal survives to each temperature, and leave out anharmonicity and thermal expansion.", "An instability between the calculated wavevectors could be missed, as could a weak one to a uniform strain.", "The Debye temperature is that of a Debye spectrum with the same mean frequency, and can lie far from the usual one, which rests on the sound waves.", "The dispersion's lines are in the reciprocal axes of the conventional cell, and run from Γ up to the wave that doubles the primitive cell. A point with * is interpolated, which is least sure for the lowest branches, and can make a real mode imaginary. At ζ = 0 the longitudinal modes have their shift for that direction.", "The values leave out spin–orbit coupling.", "The remaining notes are on the crystal's structure and ground state.", "The gap in r²SCAN is typically 20 to 30% too narrow, by our tests."], "values": {"has_imaginary_modes": false, "highest_frequency_cm-1": 728, "optical_frequencies_at_gamma_cm-1": [128, 128, 149, 172, 235, 235, 306, 320, 320, 333, 376, 376, 482, 482, 523, 523, 574, 574, 591, 645, 676, 702, 708, 708], "highest_longitudinal_frequency_at_gamma_cm-1": 728, "frequencies_at_zone_boundary_cm-1": {"L": [61, 84, 114, 138, 139, 159, 218, 235, 243, 278, 289, 293, 311, 400, 416, 489, 504, 550, 581, 581, 599, 624, 648, 686, 690, 710, 716], "A": [67, 67, 105, 110, 110, 174, 194, 225, 225, 306, 323, 325, 325, 376, 376, 485, 485, 526, 526, 577, 577, 622, 675, 703, 704, 704, 727], "M": [73, 86, 116, 126, 139, 155, 226, 236, 247, 283, 284, 294, 315, 394, 407, 495, 501, 542, 561, 591, 605, 631, 653, 688, 705, 709, 712]}, "dispersion_cm-1": {"(ζ, 0, 0)": {"ζ = 0": [0, 0, 0, 128, 141, 149, 172, 235, 238, 306, 320, 333, 348, 376, 393, 482, 491, 523, 574, 574, 591, 645, 676, 687, 702, 708, 723], "ζ = 1/4*": [46, 69, 109, 118, 146, 147, 171, 235, 243, 293, 310, 320, 332, 385, 399, 493, 498, 523, 575, 585, 587, 639, 668, 687, 703, 707, 720], "ζ = 1/2": [73, 86, 116, 126, 139, 155, 226, 236, 247, 283, 284, 294, 315, 394, 407, 495, 501, 542, 561, 591, 605, 631, 653, 688, 705, 709, 712]}, "(ζ, ζ, 0)": {"ζ = 0": [0, 0, 0, 128, 141, 149, 172, 235, 238, 306, 320, 333, 348, 376, 393, 482, 491, 523, 574, 574, 591, 645, 676, 687, 702, 708, 723], "ζ = 1/3*": [94, 97, 130, 130, 144, 148, 226, 229, 230, 274, 283, 311, 332, 366, 417, 477, 533, 544, 549, 585, 626, 628, 644, 689, 698, 711, 712], "ζ = 1/2": [73, 86, 116, 126, 139, 155, 226, 236, 247, 283, 284, 294, 315, 394, 407, 495, 501, 542, 561, 591, 605, 631, 653, 688, 705, 709, 712]}, "(0, 0, ζ)": {"ζ = 0": [0, 0, 0, 128, 128, 169, 200, 235, 235, 308, 320, 320, 333, 376, 376, 482, 482, 523, 523, 574, 574, 619, 676, 702, 708, 708, 728], "ζ = 1/4*": [43, 43, 71, 120, 121, 172, 199, 228, 232, 307, 321, 325, 329, 374, 378, 481, 487, 520, 528, 575, 576, 621, 676, 703, 706, 707, 727], "ζ = 1/2": [67, 67, 105, 110, 110, 174, 194, 225, 225, 306, 323, 325, 325, 376, 376, 485, 485, 526, 526, 577, 577, 622, 675, 703, 704, 704, 727]}}, "density_of_states": {"bin_width_cm-1": 40, "percent_of_modes": [0, 4, 8, 8, 4, 6, 4, 9, 4, 4, 3, 0, 6, 5, 9, 5, 4, 13, 1]}, "mean_frequency_cm-1": 398, "mean_frequency_by_element_cm-1": {"Sr": 130, "Sb": 243, "As": 311, "O": 482}, "debye_temperature_of_the_mean_frequency_K": 763, "widest_gap_cm-1": 46, "branch_groups": [{"branches": 9, "range_cm-1": [0, 250], "kinetic_energy_percent": {"O": 33, "Sr": 32, "Sb": 22, "As": 13}}, {"branches": 4, "range_cm-1": [266, 348], "kinetic_energy_percent": {"O": 69, "As": 16, "Sb": 13}}, {"branches": 2, "range_cm-1": [365, 429], "kinetic_energy_percent": {"O": 60, "As": 32}}, {"branches": 12, "range_cm-1": [475, 728], "kinetic_energy_percent": {"O": 92}}], "zero_point_energy_meV_per_atom": 74.0, "vibrational_free_energy_meV_per_atom": {"50 K": 74, "100 K": 72, "200 K": 64, "298 K": 49, "600 K": -31, "1000 K": -192}, "vibrational_entropy_J_per_K_mol_atoms": {"50 K": 1.3, "100 K": 4.5, "200 K": 11.5, "298 K": 17.9, "600 K": 32.4, "1000 K": 44.4}, "isochoric_heat_capacity_J_per_K_mol_atoms": {"50 K": 2.8, "100 K": 7.0, "200 K": 13.7, "298 K": 18.0, "600 K": 22.7, "1000 K": 24.1}, "isochoric_specific_heat_at_298_K_J_per_g_K": 0.426, "mean_on_site_force_constant_N_per_m": {"Sr": 103, "Sb": 630, "As": 557, "O": 253}, "rms_displacement_along_one_axis_at_298_K_Å": {"Sr": 0.085, "Sb": 0.065, "As": 0.065, "O": 0.084}, "rms_displacement_along_one_axis_at_0_K_Å": {"Sr": 0.041, "Sb": 0.03, "As": 0.033, "O": 0.054}, "rms_displacement_by_axis_at_298_K_Å": {"Sr": {"c": 0.073, "perpendicular to c": 0.09}, "Sb": {"c": 0.076, "perpendicular to c": 0.058}, "As": {"c": 0.076, "perpendicular to c": 0.06}, "O": {"c": 0.089, "perpendicular to c": 0.081}}}, "structure": {"cell": {"a": 5.088, "c": 5.422}, "sites": [["Sr", "1a", 0, 0, 0], ["Sb", "1d", "1/3", "2/3", 0.5], ["As", "1f", "2/3", "1/3", 0.5], ["O", "6l", 0.3896, 0.0204, 0.3031]], "relaxed_in": "r²SCAN", "starting_structure": "a calculated one from the Alexandria database"}, "ground_state": {"method": "r²SCAN", "program": "dft", "energy_above_hull_meV_per_atom": 17, "magnetic_order": "none"}, "notes_on_the_results": {"notes": ["The zone's boundary is listed only where a wave doubles the cell. The softest mode there has 47% of its kinetic energy on Sr, 25% on Sb, 18% on O and 11% on As, and moves the atoms mostly perpendicular to c. Sr moves furthest."]}, "run_times": {"this_property": ["r²SCAN single point, 47 runs: from 9 s (9 atoms, 96 k-points) to 22 s (18 atoms, 48 k-points) on 4 vCPUs (AMD EPYC), summing to 13 min.", "r²SCAN DFPT permittivity and Born charges with their ground state (9 atoms, 81 k-points, further k-points of its own for the field's response): 14 s on 4 vCPUs (AMD EPYC).", "phonopy, phonon spectrum and thermal properties from given force constants (9 atoms): 3 s on 4 vCPUs (AMD EPYC).", "phonopy, phonon density of states from given force constants (9 atoms): 2 s on 4 vCPUs (AMD EPYC).", "phonopy, phonon dispersion from given force constants (9 atoms): 2 s on 4 vCPUs (AMD EPYC).", "Together these used 52 vCPU-minutes."]}}